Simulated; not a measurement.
{"material": "amorphous B₀.₈Sc₀.₂O₁.₅ on 4H-SiC", "family": "amorphous insulators on GaN and silicon carbide", "design": {"channel": "4H-SiC", "host": "B", "guest": "Sc", "share": 0.2, "nitrogen": 0}, "what": "one periodic stack of amorphous B₀.₈Sc₀.₂O₁.₅ and 4H-SiC(0001), with two interfaces", "formula": "Sc9B37C120H24O81Si120", "method": "Quenched from the melt with the learned potential PET-MAD, and partly relaxed in r²SCAN with the channel's inner planes held. The barriers use this stack's line-up, HSE06 edges for the channel, and dielectric-dependent PBE0 edges for the vibrating glass. The channel is two mirrored halves, whose backs are capped with hydrogen and face each other across a gap.", "check_against_measurements": {"summary": "Barriers for holes were compared with 18 photoemission values from three groups, mostly of simple oxides on GaN. A change of insulator within one group's values was 0.63 eV off, against 1.03 eV for predicting no change, but among the metal oxides alone it was hardly better than predicting no change. Barriers for electrons failed the same check (1.6 eV off, no better than no change), and oxynitrides, the interface's own dipole and the other properties are unchecked.", "properties": {"barrier for holes": {"bar": "missed, with an error in a change of 0.63 eV, where 0.5 was allowed and predicting no change gives 1.03", "least_change_taken_as_resolved": "0.65 eV"}}, "failed": {"barrier for electrons": "an error in a change of 1.63 eV, against a bar of 0.50 and 1.60 for predicting no change"}}, "known_limit": "Against 12 measured cases on GaN and SiC, ten of this method's conduction edges were within about 0.8 eV, as often high as low. MgO's was about 3 eV too low, and that of an oxide of Al and Ti 1.5 eV too high. So a change in the barrier for electrons between insulators was no better than predicting none.", "caveats": ["By our own rule, a cell is partly crystallised if its cations' strongest Bragg peak is over half a perfect crystal's. Glassy ones have 0.15 to 0.4 of it, and some lie between.", "The hybrid's gaps of these glasses can miss those of real films by about 2 eV either way. Silica's is 9.9 eV against a measured 8.9 (Afanas'ev and Stesmans, 2000), and MgO's barriers on GaN are 2.3 eV for holes and 0.1 for electrons, against a measured 1.2 and 2.8 (Supardan and colleagues, 2019)."], "quench_ps": 13.8, "partly_crystallised": false, "strongest_bragg_peak_of_the_cations": 0.184, "barriers_ev": {"electrons": 4.385, "holes": 1.261}, "r2scan_gap_at_one_k_point_ev": 1.361, "largest_force_left_ev_angstrom": 0.109, "structure_from_learned_potential": {"lattice_angstrom": [[9.228, 5.328, 0.0], [-9.228, 5.328, 0.0], [0.0, 0.0, 46.562]], "sites_fractional": [["Si", 0.9984, 0.504, 0.5904], ["Si", 0.1632, 0.8381, 0.5879], ["Si", 0.0017, 0.9991, 0.589], ["Si", 0.1675, 0.3416, 0.5882], ["Si", 0.3279, 0.6635, 0.588], ["Si", 0.3334, 0.1731, 0.5899], ["Si", 0.5042, 0.5087, 0.5862], ["Si", 0.6612, 0.8261, 0.59], ["Si", 0.4944, 0.9971, 0.5894], ["Si", 0.6673, 0.3366, 0.5818], ["Si", 0.8336, 0.6706, 0.5889], ["Si", 0.8358, 0.1702, 0.59], ["C", 0.1644, 0.6699, 0.5754], ["C", 0.3334, 0.0054, 0.5758], ["C", 0.1663, 0.1709, 0.5762], ["C", 0.3343, 0.5021, 0.5735], ["C", 0.4976, 0.8328, 0.576], ["C", 0.5, 0.3367, 0.5752], ["C", 0.67, 0.6709, 0.5735], ["C", 0.8311, 0.9993, 0.5777], ["C", 0.665, 0.1662, 0.5766], ["C", 0.8331, 0.5024, 0.5749], ["C", 0.9983, 0.8348, 0.5737], ["C", 0.9979, 0.3364, 0.5754], ["Si", 0.1661, 0.667, 0.5348], ["Si", 0.3329, 0.0006, 0.5348], ["Si", 0.1664, 0.167, 0.535], ["Si", 0.3332, 0.5006, 0.5338], ["Si", 0.4992, 0.8327, 0.535], ["Si", 0.4994, 0.3336, 0.5337], ["Si", 0.6678, 0.6684, 0.5339], ["Si", 0.833, 0.9994, 0.5355], ["Si", 0.6666, 0.166, 0.5343], ["Si", 0.834, 0.501, 0.5339], ["Si", 0.9994, 0.8336, 0.5341], ["Si", 0.9997, 0.3339, 0.5349], ["C", 0.1667, 0.5, 0.5211], ["C", 0.3333, 0.8333, 0.5211], ["C", 0.1667, 1.0, 0.5211], ["C", 0.3333, 0.3333, 0.5211], ["C", 0.5, 0.6667, 0.5211], ["C", 0.5, 0.1667, 0.5211], ["C", 0.6667, 0.5, 0.5211], ["C", 0.8333, 0.8333, 0.5211], ["C", 0.6667, 1.0, 0.5211], ["C", 0.8333, 0.3333, 0.5211], ["C", 0.0, 0.6667, 0.5211], ["C", 0.0, 0.1667, 0.5211], ["Si", 0.1667, 0.5, 0.4804], ["Si", 0.3333, 0.8333, 0.4804], ["Si", 0.1667, 1.0, 0.4804], ["Si", 0.3333, 0.3333, 0.4804], ["Si", 0.5, 0.6667, 0.4804], ["Si", 0.5, 0.1667, 0.4804], ["Si", 0.6667, 0.5, 0.4804], ["Si", 0.8333, 0.8333, 0.4804], ["Si", 0.6667, 1.0, 0.4804], ["Si", 0.8333, 0.3333, 0.4804], ["Si", 0.0, 0.6667, 0.4804], ["Si", 0.0, 0.1667, 0.4804], ["C", 0.1667, 0.6667, 0.4669], ["C", 0.3333, 0.0, 0.4669], ["C", 0.1667, 0.1667, 0.4669], ["C", 0.3333, 0.5, 0.4669], ["C", 0.5, 0.8333, 0.4669], ["C", 0.5, 0.3333, 0.4669], ["C", 0.6667, 0.6667, 0.4669], ["C", 0.8333, 0.0, 0.4669], ["C", 0.6667, 0.1667, 0.4669], ["C", 0.8333, 0.5, 0.4669], ["C", 0.0, 0.8333, 0.4669], ["C", 0.0, 0.3333, 0.4669], ["Si", 0.1667, 0.6667, 0.4263], ["Si", 0.3333, 0.0, 0.4263], ["Si", 0.1667, 0.1667, 0.4263], ["Si", 0.3333, 0.5, 0.4263], ["Si", 0.5, 0.8333, 0.4263], ["Si", 0.5, 0.3333, 0.4263], ["Si", 0.6667, 0.6667, 0.4263], ["Si", 0.8333, 0.0, 0.4263], ["Si", 0.6667, 0.1667, 0.4263], ["Si", 0.8333, 0.5, 0.4263], ["Si", 0.0, 0.8333, 0.4263], ["Si", 0.0, 0.3333, 0.4263], ["C", 1.0, 0.5, 0.4129], ["C", 0.1667, 0.8333, 0.4129], ["C", 0.0, 0.0, 0.4129], ["C", 0.1667, 0.3333, 0.4129], ["C", 0.3333, 0.6667, 0.4129], ["C", 0.3333, 0.1667, 0.4129], ["C", 0.5, 0.5, 0.4129], ["C", 0.6667, 0.8333, 0.4129], ["C", 0.5, 1.0, 0.4129], ["C", 0.6667, 0.3333, 0.4129], ["C", 0.8333, 0.6667, 0.4129], ["C", 0.8333, 0.1667, 0.4129], ["Si", 1.0, 0.5, 0.3723], ["Si", 0.1667, 0.8333, 0.3723], ["Si", 0.0, 0.0, 0.3723], ["Si", 0.1667, 0.3333, 0.3723], ["Si", 0.3333, 0.6667, 0.3723], ["Si", 0.3333, 0.1667, 0.3723], ["Si", 0.5, 0.5, 0.3723], ["Si", 0.6667, 0.8333, 0.3723], ["Si", 0.5, 1.0, 0.3723], ["Si", 0.6667, 0.3333, 0.3723], ["Si", 0.8333, 0.6667, 0.3723], ["Si", 0.8333, 0.1667, 0.3723], ["C", 0.1667, 0.6667, 0.3587], ["C", 0.3333, 0.0, 0.3587], ["C", 0.1667, 0.1667, 0.3587], ["C", 0.3333, 0.5, 0.3587], ["C", 0.5, 0.8333, 0.3587], ["C", 0.5, 0.3333, 0.3587], ["C", 0.6667, 0.6667, 0.3587], ["C", 0.8333, 0.0, 0.3587], ["C", 0.6667, 0.1667, 0.3587], ["C", 0.8333, 0.5, 0.3587], ["C", 0.0, 0.8333, 0.3587], ["C", 0.0, 0.3333, 0.3587], ["H", 0.1667, 0.6667, 0.3357], ["H", 0.3333, 0.0, 0.3357], ["H", 0.1667, 0.1667, 0.3357], ["H", 0.3333, 0.5, 0.3357], ["H", 0.5, 0.8333, 0.3357], ["H", 0.5, 0.3333, 0.3357], ["H", 0.6667, 0.6667, 0.3357], ["H", 0.8333, 0.0, 0.3357], ["H", 0.6667, 0.1667, 0.3357], ["H", 0.8333, 0.5, 0.3357], ["H", 0.0, 0.8333, 0.3357], ["H", 0.0, 0.3333, 0.3357], ["Si", 0.9947, 0.4918, 0.0009], ["Si", 0.1638, 0.8277, 0.0009], ["Si", 0.9966, 0.9977, 0.001], ["Si", 0.165, 0.3266, 0.9987], ["Si", 0.322, 0.6645, 1.0], ["Si", 0.3285, 0.1732, 0.9985], ["Si", 0.5016, 0.5013, 0.0011], ["Si", 0.6576, 0.8216, 0.9979], ["Si", 0.4993, 0.001, 0.007], ["Si", 0.6614, 0.3341, 0.0001], ["Si", 0.8346, 0.6675, 0.9993], ["Si", 0.8359, 0.1709, 0.9991], ["C", 0.1595, 0.6616, 0.0147], ["C", 0.3316, 0.0024, 0.0118], ["C", 0.1628, 0.1636, 0.0144], ["C", 0.3309, 0.5004, 0.0122], ["C", 0.4953, 0.8304, 0.0125], ["C", 0.4959, 0.3328, 0.0139], ["C", 0.6684, 0.667, 0.014], ["C", 0.8249, 0.9958, 0.0112], ["C", 0.6669, 0.1677, 0.0133], ["C", 0.8307, 0.4988, 0.0133], ["C", 0.0004, 0.8325, 0.0136], ["C", 0.0012, 0.33, 0.0141], ["Si", 0.1647, 0.6649, 0.0546], ["Si", 0.3325, 0.0011, 0.0543], ["Si", 0.1662, 0.1667, 0.0542], ["Si", 0.3321, 0.4996, 0.0535], ["Si", 0.4996, 0.8322, 0.0545], ["Si", 0.4991, 0.3336, 0.0541], ["Si", 0.6677, 0.6671, 0.0542], ["Si", 0.8316, 0.9992, 0.0532], ["Si", 0.6675, 0.1675, 0.0547], ["Si", 0.8328, 0.5004, 0.0539], ["Si", 0.9998, 0.8327, 0.0541], ["Si", 0.0009, 0.3326, 0.0542], ["C", 0.1667, 0.5, 0.0675], ["C", 0.3333, 0.8333, 0.0675], ["C", 0.1667, 1.0, 0.0675], ["C", 0.3333, 0.3333, 0.0675], ["C", 0.5, 0.6667, 0.0675], ["C", 0.5, 0.1667, 0.0675], ["C", 0.6667, 0.5, 0.0675], ["C", 0.8333, 0.8333, 0.0675], ["C", 0.6667, 1.0, 0.0675], ["C", 0.8333, 0.3333, 0.0675], ["C", 0.0, 0.6667, 0.0675], ["C", 0.0, 0.1667, 0.0675], ["Si", 0.1667, 0.5, 0.1082], ["Si", 0.3333, 0.8333, 0.1082], ["Si", 0.1667, 1.0, 0.1082], ["Si", 0.3333, 0.3333, 0.1082], ["Si", 0.5, 0.6667, 0.1082], ["Si", 0.5, 0.1667, 0.1082], ["Si", 0.6667, 0.5, 0.1082], ["Si", 0.8333, 0.8333, 0.1082], ["Si", 0.6667, 1.0, 0.1082], ["Si", 0.8333, 0.3333, 0.1082], ["Si", 0.0, 0.6667, 0.1082], ["Si", 0.0, 0.1667, 0.1082], ["C", 0.1667, 0.6667, 0.1217], ["C", 0.3333, 0.0, 0.1217], ["C", 0.1667, 0.1667, 0.1217], ["C", 0.3333, 0.5, 0.1217], ["C", 0.5, 0.8333, 0.1217], ["C", 0.5, 0.3333, 0.1217], ["C", 0.6667, 0.6667, 0.1217], ["C", 0.8333, 0.0, 0.1217], ["C", 0.6667, 0.1667, 0.1217], ["C", 0.8333, 0.5, 0.1217], ["C", 0.0, 0.8333, 0.1217], ["C", 0.0, 0.3333, 0.1217], ["Si", 0.1667, 0.6667, 0.1622], ["Si", 0.3333, 0.0, 0.1622], ["Si", 0.1667, 0.1667, 0.1622], ["Si", 0.3333, 0.5, 0.1622], ["Si", 0.5, 0.8333, 0.1622], ["Si", 0.5, 0.3333, 0.1622], ["Si", 0.6667, 0.6667, 0.1622], ["Si", 0.8333, 0.0, 0.1622], ["Si", 0.6667, 0.1667, 0.1622], ["Si", 0.8333, 0.5, 0.1622], ["Si", 0.0, 0.8333, 0.1622], ["Si", 0.0, 0.3333, 0.1622], ["C", 1.0, 0.5, 0.1756], ["C", 0.1667, 0.8333, 0.1756], ["C", 0.0, 0.0, 0.1756], ["C", 0.1667, 0.3333, 0.1756], ["C", 0.3333, 0.6667, 0.1756], ["C", 0.3333, 0.1667, 0.1756], ["C", 0.5, 0.5, 0.1756], ["C", 0.6667, 0.8333, 0.1756], ["C", 0.5, 1.0, 0.1756], ["C", 0.6667, 0.3333, 0.1756], ["C", 0.8333, 0.6667, 0.1756], ["C", 0.8333, 0.1667, 0.1756], ["Si", 1.0, 0.5, 0.2163], ["Si", 0.1667, 0.8333, 0.2163], ["Si", 0.0, 0.0, 0.2163], ["Si", 0.1667, 0.3333, 0.2163], ["Si", 0.3333, 0.6667, 0.2163], ["Si", 0.3333, 0.1667, 0.2163], ["Si", 0.5, 0.5, 0.2163], ["Si", 0.6667, 0.8333, 0.2163], ["Si", 0.5, 1.0, 0.2163], ["Si", 0.6667, 0.3333, 0.2163], ["Si", 0.8333, 0.6667, 0.2163], ["Si", 0.8333, 0.1667, 0.2163], ["C", 0.1667, 0.6667, 0.2298], ["C", 0.3333, 0.0, 0.2298], ["C", 0.1667, 0.1667, 0.2298], ["C", 0.3333, 0.5, 0.2298], ["C", 0.5, 0.8333, 0.2298], ["C", 0.5, 0.3333, 0.2298], ["C", 0.6667, 0.6667, 0.2298], ["C", 0.8333, 0.0, 0.2298], ["C", 0.6667, 0.1667, 0.2298], ["C", 0.8333, 0.5, 0.2298], ["C", 0.0, 0.8333, 0.2298], ["C", 0.0, 0.3333, 0.2298], ["H", 0.1667, 0.6667, 0.2528], ["H", 0.3333, 0.0, 0.2528], ["H", 0.1667, 0.1667, 0.2528], ["H", 0.3333, 0.5, 0.2528], ["H", 0.5, 0.8333, 0.2528], ["H", 0.5, 0.3333, 0.2528], ["H", 0.6667, 0.6667, 0.2528], ["H", 0.8333, 0.0, 0.2528], ["H", 0.6667, 0.1667, 0.2528], ["H", 0.8333, 0.5, 0.2528], ["H", 0.0, 0.8333, 0.2528], ["H", 0.0, 0.3333, 0.2528], ["B", 0.6897, 0.3972, 0.6928], ["O", 0.675, 0.7754, 0.7294], ["B", 0.8967, 0.3399, 0.9508], ["O", 0.6207, 0.4495, 0.8278], ["O", 0.7258, 0.4362, 0.6652], ["O", 0.228, 0.1296, 0.7078], ["B", 0.4251, 0.492, 0.6769], ["B", 0.1516, 0.856, 0.8576], ["O", 0.8976, 0.7027, 0.7002], ["O", 0.1116, 0.4911, 0.8104], ["O", 0.8456, 0.2051, 0.9647], ["O", 0.3986, 0.1654, 0.6712], ["O", 0.2346, 0.3424, 0.7413], ["O", 0.9667, 0.8494, 0.9259], ["O", 0.044, 0.4418, 0.8732], ["B", 0.5618, 0.2885, 0.8788], ["O", 0.8002, 0.4321, 0.8], ["O", 0.1333, 0.1077, 0.9277], ["B", 0.5185, 0.991, 0.6522], ["O", 0.1045, 0.7556, 0.8812], ["O", 0.832, 0.5964, 0.917], ["B", 0.1303, 0.0427, 0.7289], ["O", 0.372, 0.4911, 0.7029], ["O", 0.3076, 0.6355, 0.6227], ["O", 0.0492, 0.0917, 0.7437], ["O", 0.1422, 0.4626, 0.7135], ["O", 0.859, 0.191, 0.722], ["B", 0.5625, 0.6488, 0.6371], ["Sc", 0.0416, 0.6892, 0.7279], ["B", 0.791, 0.4201, 0.7672], ["O", 0.7663, 0.9865, 0.7726], ["B", 0.1542, 0.4124, 0.876], ["O", 0.7909, 0.2881, 0.7611], ["O", 0.4838, 0.9866, 0.624], ["Sc", 0.6855, 0.3773, 0.9257], ["B", 0.3979, 0.7759, 0.7346], ["O", 0.7067, 0.3711, 0.8788], ["O", 0.0177, 0.9866, 0.6239], ["B", 0.9402, 0.8336, 0.6877], ["O", 0.1644, 0.3148, 0.8589], ["O", 0.0299, 0.8469, 0.6635], ["O", 0.3466, 0.1975, 0.6243], ["B", 0.5537, 0.6671, 0.7404], ["B", 0.6101, 0.467, 0.7383], ["O", 0.8699, 0.1286, 0.8181], ["O", 0.4156, 0.9201, 0.6727], ["O", 0.9914, 0.5131, 0.6245], ["O", 0.0559, 0.5924, 0.6884], ["O", 0.634, 0.7873, 0.6248], ["O", 0.6139, 0.7755, 0.9635], ["O", 0.9854, 0.4696, 0.966], ["O", 0.1731, 0.2348, 0.7871], ["O", 0.8397, 0.6778, 0.9645], ["B", 0.2987, 0.2238, 0.7882], ["O", 0.1711, 0.3723, 0.6226], ["O", 0.2778, 0.9559, 0.9093], ["O", 0.8406, 0.6713, 0.6229], ["O", 0.7347, 0.309, 0.7064], ["B", 0.2489, 0.4282, 0.7194], ["O", 0.4322, 0.6818, 0.7463], ["O", 0.4954, 0.2369, 0.9047], ["B", 0.0634, 0.8991, 0.6363], ["O", 0.6569, 0.071, 0.6621], ["B", 0.1162, 0.2395, 0.7576], ["B", 0.1947, 0.8145, 0.9054], ["Sc", 0.3054, 0.9637, 0.7601], ["O", 0.6523, 0.3267, 0.9662], ["O", 0.8351, 0.1753, 0.6247], ["B", 0.4419, 0.9562, 0.7012], ["O", 0.4667, 0.6106, 0.9252], ["Sc", 0.0806, 0.3059, 0.8196], ["O", 0.3022, 0.6791, 0.9653], ["O", 0.1947, 0.5026, 0.6644], ["O", 0.8545, 0.3469, 0.9243], ["O", 0.1728, 0.812, 0.9662], ["O", 0.3721, 0.3672, 0.661], ["O", 0.3171, 0.1914, 0.9644], ["O", 0.3263, 0.1537, 0.7679], ["O", 0.3246, 0.3441, 0.9238], ["O", 0.3972, 0.046, 0.7136], ["O", 0.2662, 0.7667, 0.7375], ["B", 0.373, 0.2488, 0.6522], ["O", 0.004, 0.2732, 0.7645], ["B", 0.1305, 0.5205, 0.688], ["Sc", 0.0185, 0.596, 0.8027], ["O", 0.5251, 0.6264, 0.6652], ["B", 0.8163, 0.0587, 0.7952], ["B", 0.76, 0.4819, 0.8233], ["O", 0.5019, 0.8989, 0.7192], ["B", 0.8866, 0.2575, 0.7503], ["O", 0.5137, 0.5172, 0.9663], ["B", 0.0297, 0.9802, 0.9399], ["B", 0.2156, 0.5038, 0.6361], ["B", 0.7919, 0.1707, 0.6523], ["B", 0.223, 0.7322, 0.9514], ["O", 0.3756, 0.9589, 0.8005], ["O", 0.4612, 0.2529, 0.8567], ["O", 0.5194, 0.5273, 0.6205], ["O", 0.1517, 0.8567, 0.6225], ["B", 0.3388, 0.1165, 0.6974], ["O", 0.9846, 0.9877, 0.9667], ["O", 0.881, 0.2602, 0.6732], ["Sc", 0.8234, 0.971, 0.7292], ["O", 0.3786, 0.2856, 0.8125], ["O", 0.1156, 0.9109, 0.7349], ["Sc", 0.9172, 0.5991, 0.6561], ["Sc", 0.9256, 0.5259, 0.8803], ["B", 0.2411, 0.8629, 0.8076], ["B", 0.532, 0.6365, 0.9511], ["O", 0.5429, 0.5393, 0.7482], ["O", 0.1671, 0.3054, 0.9641], ["B", 0.348, 0.4791, 0.9153], ["O", 0.93, 0.5512, 0.7588], ["O", 0.1698, 0.9878, 0.8601], ["B", 0.4892, 0.328, 0.8306], ["O", 0.2633, 0.4947, 0.8961], ["O", 0.8782, 0.5731, 0.8399], ["O", 0.9185, 0.9408, 0.6954], ["O", 0.1928, 0.7097, 0.9232], ["O", 0.1382, 0.805, 0.7859], ["B", 0.2375, 0.2442, 0.9464], ["Sc", 0.2743, 0.1235, 0.8922], ["B", 0.8205, 0.2545, 0.6999], ["O", 0.6103, 0.4416, 0.7088], ["O", 0.6644, 0.4166, 0.758], ["O", 0.1824, 0.7975, 0.8341], ["B", 0.8807, 0.7083, 0.9357]]}, "structure_after_r2scan": {"lattice_angstrom": [[9.228, 5.328, 0.0], [-9.228, 5.328, 0.0], [0.0, 0.0, 46.562]], "sites_fractional": [["Si", 0.9996, 0.5015, 0.5904], ["Si", 0.164, 0.8362, 0.588], ["Si", 0.0021, 0.997, 0.5891], ["Si", 0.1686, 0.3383, 0.5878], ["Si", 0.3289, 0.6613, 0.588], ["Si", 0.3352, 0.171, 0.5902], ["Si", 0.5038, 0.5069, 0.586], ["Si", 0.6629, 0.8244, 0.5899], ["Si", 0.4954, 0.9948, 0.5893], ["Si", 0.6679, 0.3347, 0.5817], ["Si", 0.8336, 0.6669, 0.5891], ["Si", 0.8367, 0.1682, 0.5902], ["C", 0.1657, 0.6687, 0.5755], ["C", 0.3344, 0.0035, 0.5758], ["C", 0.1675, 0.1683, 0.5763], ["C", 0.3345, 0.5002, 0.5732], ["C", 0.4988, 0.8308, 0.576], ["C", 0.5004, 0.3349, 0.5751], ["C", 0.6706, 0.6687, 0.5734], ["C", 0.8321, 0.9979, 0.5776], ["C", 0.6659, 0.1644, 0.5765], ["C", 0.8341, 0.5001, 0.5747], ["C", 0.9985, 0.8326, 0.5738], ["C", 0.9988, 0.3339, 0.5754], ["Si", 0.1663, 0.6668, 0.535], ["Si", 0.3329, 0.0003, 0.535], ["Si", 0.1666, 0.1664, 0.5352], ["Si", 0.3334, 0.5004, 0.5338], ["Si", 0.4993, 0.8321, 0.5351], ["Si", 0.4994, 0.3334, 0.5338], ["Si", 0.6681, 0.6681, 0.5341], ["Si", 0.8333, 0.9991, 0.5356], ["Si", 0.6668, 0.1659, 0.5343], ["Si", 0.8341, 0.5007, 0.534], ["Si", 0.9991, 0.833, 0.5343], ["Si", 0.9999, 0.3335, 0.535], ["C", 0.1667, 0.5, 0.5211], ["C", 0.3333, 0.8333, 0.5211], ["C", 0.1667, 1.0, 0.5211], ["C", 0.3333, 0.3333, 0.5211], ["C", 0.5, 0.6667, 0.5211], ["C", 0.5, 0.1667, 0.5211], ["C", 0.6667, 0.5, 0.5211], ["C", 0.8333, 0.8333, 0.5211], ["C", 0.6667, 1.0, 0.5211], ["C", 0.8333, 0.3333, 0.5211], ["C", 0.0, 0.6667, 0.5211], ["C", 0.0, 0.1667, 0.5211], ["Si", 0.1667, 0.5, 0.4804], ["Si", 0.3333, 0.8333, 0.4804], ["Si", 0.1667, 1.0, 0.4804], ["Si", 0.3333, 0.3333, 0.4804], ["Si", 0.5, 0.6667, 0.4804], ["Si", 0.5, 0.1667, 0.4804], ["Si", 0.6667, 0.5, 0.4804], ["Si", 0.8333, 0.8333, 0.4804], ["Si", 0.6667, 1.0, 0.4804], ["Si", 0.8333, 0.3333, 0.4804], ["Si", 0.0, 0.6667, 0.4804], ["Si", 0.0, 0.1667, 0.4804], ["C", 0.1667, 0.6667, 0.4669], ["C", 0.3333, 0.0, 0.4669], ["C", 0.1667, 0.1667, 0.4669], ["C", 0.3333, 0.5, 0.4669], ["C", 0.5, 0.8333, 0.4669], ["C", 0.5, 0.3333, 0.4669], ["C", 0.6667, 0.6667, 0.4669], ["C", 0.8333, 0.0, 0.4669], ["C", 0.6667, 0.1667, 0.4669], ["C", 0.8333, 0.5, 0.4669], ["C", 0.0, 0.8333, 0.4669], ["C", 0.0, 0.3333, 0.4669], ["Si", 0.1667, 0.6667, 0.4263], ["Si", 0.3333, 0.0, 0.4263], ["Si", 0.1667, 0.1667, 0.4263], ["Si", 0.3333, 0.5, 0.4263], ["Si", 0.5, 0.8333, 0.4263], ["Si", 0.5, 0.3333, 0.4263], ["Si", 0.6667, 0.6667, 0.4263], ["Si", 0.8333, 0.0, 0.4263], ["Si", 0.6667, 0.1667, 0.4263], ["Si", 0.8333, 0.5, 0.4263], ["Si", 0.0, 0.8333, 0.4263], ["Si", 0.0, 0.3333, 0.4263], ["C", 1.0, 0.5, 0.4129], ["C", 0.1667, 0.8333, 0.4129], ["C", 0.0, 0.0, 0.4129], ["C", 0.1667, 0.3333, 0.4129], ["C", 0.3333, 0.6667, 0.4129], ["C", 0.3333, 0.1667, 0.4129], ["C", 0.5, 0.5, 0.4129], ["C", 0.6667, 0.8333, 0.4129], ["C", 0.5, 1.0, 0.4129], ["C", 0.6667, 0.3333, 0.4129], ["C", 0.8333, 0.6667, 0.4129], ["C", 0.8333, 0.1667, 0.4129], ["Si", 1.0, 0.5, 0.3723], ["Si", 0.1667, 0.8333, 0.3723], ["Si", 0.0, 0.0, 0.3723], ["Si", 0.1667, 0.3333, 0.3723], ["Si", 0.3333, 0.6667, 0.3723], ["Si", 0.3333, 0.1667, 0.3723], ["Si", 0.5, 0.5, 0.3723], ["Si", 0.6667, 0.8333, 0.3723], ["Si", 0.5, 1.0, 0.3723], ["Si", 0.6667, 0.3333, 0.3723], ["Si", 0.8333, 0.6667, 0.3723], ["Si", 0.8333, 0.1667, 0.3723], ["C", 0.1667, 0.6667, 0.3587], ["C", 0.3333, 0.0, 0.3587], ["C", 0.1667, 0.1667, 0.3587], ["C", 0.3333, 0.5, 0.3587], ["C", 0.5, 0.8333, 0.3587], ["C", 0.5, 0.3333, 0.3587], ["C", 0.6667, 0.6667, 0.3587], ["C", 0.8333, 0.0, 0.3587], ["C", 0.6667, 0.1667, 0.3587], ["C", 0.8333, 0.5, 0.3587], ["C", 0.0, 0.8333, 0.3587], ["C", 0.0, 0.3333, 0.3587], ["H", 0.1667, 0.6667, 0.3357], ["H", 0.3333, 0.0, 0.3357], ["H", 0.1667, 0.1667, 0.3357], ["H", 0.3333, 0.5, 0.3357], ["H", 0.5, 0.8333, 0.3357], ["H", 0.5, 0.3333, 0.3357], ["H", 0.6667, 0.6667, 0.3357], ["H", 0.8333, 0.0, 0.3357], ["H", 0.6667, 0.1667, 0.3357], ["H", 0.8333, 0.5, 0.3357], ["H", 0.0, 0.8333, 0.3357], ["H", 0.0, 0.3333, 0.3357], ["Si", 0.9964, 0.4914, 0.0006], ["Si", 0.1655, 0.8275, 0.0009], ["Si", 0.9988, 0.9987, 0.0007], ["Si", 0.1674, 0.3282, 0.9989], ["Si", 0.3247, 0.6649, 0.0002], ["Si", 0.3306, 0.1736, 0.9987], ["Si", 0.5033, 0.502, 0.0013], ["Si", 0.6611, 0.823, 0.9984], ["Si", 0.501, 0.0014, 0.0066], ["Si", 0.6641, 0.3356, 0.9984], ["Si", 0.8369, 0.6683, 0.9989], ["Si", 0.8381, 0.1698, 0.9996], ["C", 0.1612, 0.6613, 0.0147], ["C", 0.3329, 0.0024, 0.012], ["C", 0.1644, 0.1641, 0.0144], ["C", 0.3327, 0.5009, 0.0126], ["C", 0.4977, 0.8313, 0.0128], ["C", 0.4988, 0.3332, 0.0135], ["C", 0.6707, 0.6671, 0.0142], ["C", 0.8275, 0.996, 0.0117], ["C", 0.6683, 0.1684, 0.0129], ["C", 0.8326, 0.4994, 0.0129], ["C", 0.0021, 0.8333, 0.0134], ["C", 0.003, 0.3305, 0.0144], ["Si", 0.1646, 0.6645, 0.0545], ["Si", 0.3327, 0.0011, 0.0543], ["Si", 0.1664, 0.1667, 0.0541], ["Si", 0.3322, 0.4996, 0.0535], ["Si", 0.5, 0.8325, 0.0545], ["Si", 0.4998, 0.3337, 0.0538], ["Si", 0.6684, 0.6671, 0.0541], ["Si", 0.8321, 0.999, 0.0533], ["Si", 0.6675, 0.1677, 0.0544], ["Si", 0.8329, 0.5004, 0.0535], ["Si", 0.0, 0.8326, 0.0539], ["Si", 0.0014, 0.3327, 0.0541], ["C", 0.1667, 0.5, 0.0675], ["C", 0.3333, 0.8333, 0.0675], ["C", 0.1667, 1.0, 0.0675], ["C", 0.3333, 0.3333, 0.0675], ["C", 0.5, 0.6667, 0.0675], ["C", 0.5, 0.1667, 0.0675], ["C", 0.6667, 0.5, 0.0675], ["C", 0.8333, 0.8333, 0.0675], ["C", 0.6667, 1.0, 0.0675], ["C", 0.8333, 0.3333, 0.0675], ["C", 0.0, 0.6667, 0.0675], ["C", 0.0, 0.1667, 0.0675], ["Si", 0.1667, 0.5, 0.1082], ["Si", 0.3333, 0.8333, 0.1082], ["Si", 0.1667, 1.0, 0.1082], ["Si", 0.3333, 0.3333, 0.1082], ["Si", 0.5, 0.6667, 0.1082], ["Si", 0.5, 0.1667, 0.1082], ["Si", 0.6667, 0.5, 0.1082], ["Si", 0.8333, 0.8333, 0.1082], ["Si", 0.6667, 1.0, 0.1082], ["Si", 0.8333, 0.3333, 0.1082], ["Si", 0.0, 0.6667, 0.1082], ["Si", 0.0, 0.1667, 0.1082], ["C", 0.1667, 0.6667, 0.1217], ["C", 0.3333, 0.0, 0.1217], ["C", 0.1667, 0.1667, 0.1217], ["C", 0.3333, 0.5, 0.1217], ["C", 0.5, 0.8333, 0.1217], ["C", 0.5, 0.3333, 0.1217], ["C", 0.6667, 0.6667, 0.1217], ["C", 0.8333, 0.0, 0.1217], ["C", 0.6667, 0.1667, 0.1217], ["C", 0.8333, 0.5, 0.1217], ["C", 0.0, 0.8333, 0.1217], ["C", 0.0, 0.3333, 0.1217], ["Si", 0.1667, 0.6667, 0.1622], ["Si", 0.3333, 0.0, 0.1622], ["Si", 0.1667, 0.1667, 0.1622], ["Si", 0.3333, 0.5, 0.1622], ["Si", 0.5, 0.8333, 0.1622], ["Si", 0.5, 0.3333, 0.1622], ["Si", 0.6667, 0.6667, 0.1622], ["Si", 0.8333, 0.0, 0.1622], ["Si", 0.6667, 0.1667, 0.1622], ["Si", 0.8333, 0.5, 0.1622], ["Si", 0.0, 0.8333, 0.1622], ["Si", 0.0, 0.3333, 0.1622], ["C", 1.0, 0.5, 0.1756], ["C", 0.1667, 0.8333, 0.1756], ["C", 0.0, 0.0, 0.1756], ["C", 0.1667, 0.3333, 0.1756], ["C", 0.3333, 0.6667, 0.1756], ["C", 0.3333, 0.1667, 0.1756], ["C", 0.5, 0.5, 0.1756], ["C", 0.6667, 0.8333, 0.1756], ["C", 0.5, 1.0, 0.1756], ["C", 0.6667, 0.3333, 0.1756], ["C", 0.8333, 0.6667, 0.1756], ["C", 0.8333, 0.1667, 0.1756], ["Si", 1.0, 0.5, 0.2163], ["Si", 0.1667, 0.8333, 0.2163], ["Si", 0.0, 0.0, 0.2163], ["Si", 0.1667, 0.3333, 0.2163], ["Si", 0.3333, 0.6667, 0.2163], ["Si", 0.3333, 0.1667, 0.2163], ["Si", 0.5, 0.5, 0.2163], ["Si", 0.6667, 0.8333, 0.2163], ["Si", 0.5, 1.0, 0.2163], ["Si", 0.6667, 0.3333, 0.2163], ["Si", 0.8333, 0.6667, 0.2163], ["Si", 0.8333, 0.1667, 0.2163], ["C", 0.1667, 0.6667, 0.2298], ["C", 0.3333, 0.0, 0.2298], ["C", 0.1667, 0.1667, 0.2298], ["C", 0.3333, 0.5, 0.2298], ["C", 0.5, 0.8333, 0.2298], ["C", 0.5, 0.3333, 0.2298], ["C", 0.6667, 0.6667, 0.2298], ["C", 0.8333, 0.0, 0.2298], ["C", 0.6667, 0.1667, 0.2298], ["C", 0.8333, 0.5, 0.2298], ["C", 0.0, 0.8333, 0.2298], ["C", 0.0, 0.3333, 0.2298], ["H", 0.1667, 0.6667, 0.2528], ["H", 0.3333, 0.0, 0.2528], ["H", 0.1667, 0.1667, 0.2528], ["H", 0.3333, 0.5, 0.2528], ["H", 0.5, 0.8333, 0.2528], ["H", 0.5, 0.3333, 0.2528], ["H", 0.6667, 0.6667, 0.2528], ["H", 0.8333, 0.0, 0.2528], ["H", 0.6667, 0.1667, 0.2528], ["H", 0.8333, 0.5, 0.2528], ["H", 0.0, 0.8333, 0.2528], ["H", 0.0, 0.3333, 0.2528], ["B", 0.7079, 0.3806, 0.6947], ["O", 0.7008, 0.7653, 0.7389], ["B", 0.9048, 0.3333, 0.951], ["O", 0.6827, 0.5029, 0.8242], ["O", 0.7462, 0.4247, 0.6674], ["O", 0.2464, 0.1111, 0.7084], ["B", 0.4533, 0.4918, 0.6776], ["B", 0.2218, 0.9044, 0.8588], ["O", 0.9118, 0.6956, 0.7008], ["O", 0.1669, 0.5117, 0.8092], ["O", 0.8515, 0.2002, 0.9653], ["O", 0.4093, 0.148, 0.6705], ["O", 0.2525, 0.3313, 0.7378], ["O", 0.9831, 0.8575, 0.9264], ["O", 0.0744, 0.4685, 0.8721], ["B", 0.6052, 0.3221, 0.8731], ["O", 0.8509, 0.4498, 0.8009], ["O", 0.1402, 0.1162, 0.9281], ["B", 0.522, 0.9816, 0.6517], ["O", 0.1506, 0.7919, 0.8803], ["O", 0.8668, 0.6069, 0.9175], ["B", 0.1552, 0.0327, 0.7311], ["O", 0.3928, 0.4994, 0.7021], ["O", 0.3103, 0.6309, 0.6226], ["O", 0.0769, 0.0839, 0.7461], ["O", 0.1627, 0.4661, 0.7135], ["O", 0.8834, 0.1823, 0.7242], ["B", 0.5775, 0.6482, 0.6371], ["Sc", 0.0697, 0.6893, 0.7262], ["B", 0.8383, 0.4368, 0.7683], ["O", 0.7919, 0.9988, 0.7763], ["B", 0.1796, 0.4319, 0.8749], ["O", 0.8307, 0.3021, 0.7614], ["O", 0.4858, 0.9837, 0.6238], ["Sc", 0.7142, 0.3872, 0.9231], ["B", 0.414, 0.7592, 0.7364], ["O", 0.7503, 0.4048, 0.8767], ["O", 0.0163, 0.9824, 0.6239], ["B", 0.9459, 0.826, 0.6891], ["O", 0.1931, 0.3364, 0.8578], ["O", 0.0296, 0.8431, 0.6635], ["O", 0.3516, 0.1945, 0.6247], ["B", 0.5707, 0.6522, 0.7453], ["B", 0.6356, 0.4615, 0.7397], ["O", 0.9139, 0.1475, 0.8203], ["O", 0.4231, 0.8956, 0.6716], ["O", 0.9949, 0.5085, 0.6245], ["O", 0.0758, 0.5925, 0.6868], ["O", 0.6417, 0.7864, 0.6247], ["O", 0.6219, 0.7795, 0.964], ["O", 0.99, 0.4659, 0.9659], ["O", 0.2201, 0.2486, 0.7856], ["O", 0.8452, 0.6824, 0.9642], ["B", 0.3501, 0.2448, 0.7852], ["O", 0.1783, 0.3669, 0.6221], ["O", 0.3052, 0.9797, 0.913], ["O", 0.8388, 0.6624, 0.6232], ["O", 0.7509, 0.2903, 0.7078], ["B", 0.2685, 0.4279, 0.7182], ["O", 0.4487, 0.6683, 0.7496], ["O", 0.5272, 0.2705, 0.8985], ["B", 0.0619, 0.8955, 0.6365], ["O", 0.6586, 0.0685, 0.6619], ["B", 0.1468, 0.2371, 0.7573], ["B", 0.2263, 0.8403, 0.9062], ["Sc", 0.341, 0.9637, 0.7613], ["O", 0.662, 0.3337, 0.9644], ["O", 0.8378, 0.1726, 0.6249], ["B", 0.4536, 0.9306, 0.7002], ["O", 0.4874, 0.6169, 0.9248], ["Sc", 0.1256, 0.3222, 0.8171], ["O", 0.3089, 0.6813, 0.9654], ["O", 0.2059, 0.4913, 0.6642], ["O", 0.8663, 0.3365, 0.9241], ["O", 0.1756, 0.8108, 0.9663], ["O", 0.402, 0.3636, 0.6629], ["O", 0.3204, 0.1938, 0.9646], ["O", 0.3656, 0.1572, 0.7668], ["O", 0.3357, 0.3493, 0.9243], ["O", 0.4159, 0.0264, 0.7125], ["O", 0.286, 0.7575, 0.7403], ["B", 0.3876, 0.24, 0.653], ["O", 0.0361, 0.2723, 0.7655], ["B", 0.1482, 0.5185, 0.6875], ["Sc", 0.0734, 0.6152, 0.8005], ["O", 0.5576, 0.6246, 0.6657], ["B", 0.8482, 0.0714, 0.7987], ["B", 0.8177, 0.5218, 0.8213], ["O", 0.5114, 0.8682, 0.7173], ["B", 0.9187, 0.2592, 0.7515], ["O", 0.5171, 0.5201, 0.9668], ["B", 0.0375, 0.988, 0.94], ["B", 0.2248, 0.4976, 0.6359], ["B", 0.7969, 0.1612, 0.653], ["B", 0.2332, 0.7378, 0.9515], ["O", 0.4486, 0.9669, 0.7967], ["O", 0.5244, 0.2869, 0.8485], ["O", 0.5176, 0.5259, 0.6202], ["O", 0.1505, 0.8532, 0.6226], ["B", 0.3558, 0.0983, 0.6973], ["O", 0.9868, 0.9935, 0.9665], ["O", 0.8911, 0.2353, 0.6745], ["Sc", 0.8455, 0.961, 0.7346], ["O", 0.4517, 0.336, 0.8045], ["O", 0.1376, 0.9005, 0.7376], ["Sc", 0.9264, 0.5968, 0.6566], ["Sc", 0.9677, 0.5652, 0.8776], ["B", 0.3236, 0.896, 0.8109], ["B", 0.5436, 0.6415, 0.9514], ["O", 0.5495, 0.5164, 0.7485], ["O", 0.1737, 0.3117, 0.9643], ["B", 0.3655, 0.4872, 0.9153], ["O", 0.9792, 0.563, 0.7592], ["O", 0.2193, 0.0279, 0.8614], ["B", 0.5541, 0.3734, 0.8245], ["O", 0.2836, 0.506, 0.8963], ["O", 0.9386, 0.6172, 0.8369], ["O", 0.9229, 0.93, 0.6982], ["O", 0.2158, 0.7275, 0.9229], ["O", 0.1983, 0.8343, 0.7938], ["B", 0.2429, 0.2497, 0.9468], ["Sc", 0.3023, 0.1477, 0.8954], ["B", 0.8385, 0.2372, 0.7016], ["O", 0.6259, 0.421, 0.7108], ["O", 0.7186, 0.4476, 0.7593], ["O", 0.2997, 0.8732, 0.8401], ["B", 0.8999, 0.716, 0.9361]]}, "definitions": "The barrier for holes is the channel's valence edge less the insulator's, and that for electrons is the insulator's conduction edge less the channel's. By our own rule, the glass's valence edge passes over one filled level for every 20 anions, which in oxides usually puts it 0.2 to 0.7 eV under the highest, and with nitrogen can put it further. Its conduction edge passes over up to as many empty levels that are spread over fewer than ten atoms.", "run_times": ["r²SCAN and HSE06 on the channel's crystal (8 atoms): 8 s on 16 vCPUs (Intel Xeon).", "melt, quench and vibrations of the glass with PET-MAD, 6 runs (125 atoms): 2,431 to 2,560 s each on 4 vCPUs (AMD EPYC).", "r²SCAN relaxation of the glass in the DFT code, 6 runs (125 atoms): 290 to 943 s each on 16 vCPUs (AMD EPYC).", "levels of the glass in the DFT code, once with HSE06 and twice with dielectric-dependent PBE0, 6 runs (125 atoms): 259 to 428 s each on 16 vCPUs (AMD EPYC, Intel Xeon).", "melt and quench of the insulator on the channel with PET-MAD, 10 runs (295 atoms): 760 to 7,579 s each on 16 vCPUs (AMD EPYC, Intel Xeon).", "r²SCAN relaxation of the stack in the DFT code, 10 runs (391 atoms): 190 to 588 s each on 16 vCPUs (AMD EPYC, Intel Xeon)."]}